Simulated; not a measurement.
{"formula": "Ta2MnCo", "space_group": "Fm-3m", "property": "magnetocrystalline anisotropy and orbital moments", "method": {"name": "r²SCAN with spin–orbit coupling, by second variation with a local stand-in for r²SCAN's exchange–correlation kernel in the spins' response", "program": "dft", "known_error": "We haven't tested its orbital moments against measurements."}, "notes": ["Orbital moments are means over a site's atoms, within atomic spheres, in second variation, and positive where parallel to the atom's spin.", "The finest k-mesh has 729 points, with 45 empty bands and a smearing of 0.1 eV.", "The remaining notes are on the crystal's structure and ground state.", "r²SCAN puts the magnetic metals Cr, Fe and Co too low in energy beside many of their compounds, so one that has been made can seem unstable, most of all where that element is among its competing phases.", "r²SCAN can give a metal moments that are too large, or that the real one lacks, and can choose the wrong order."], "structure": {"cell": {"a": 6.116}, "sites": [["Ta", "8c", 0.25, 0.25, 0.25], ["Mn", "4a", 0, 0, 0], ["Co", "4b", 0.5, 0.5, 0.5]], "relaxed_in": "r²SCAN", "starting_structure": "a calculated one from the Alexandria database"}, "values": {"anisotropy_constant_MJ_per_m3": null, "spin_magnetisation_T": 0.35, "orbital_moments_μB": {"spins along a": {"Ta": -0.016, "Mn": -0.012, "Co": 0.092}}}, "ground_state": {"method": "r²SCAN", "program": "dft", "energy_above_hull_meV_per_atom": 46, "magnetic_order": "ferromagnetic"}, "notes_on_the_results": {"notes": ["Spin–orbit coupling is added to the collinear state by second variation. In r²SCAN the spin moments within atomic spheres are Ta 0.05, Mn 0.13, Co 1.58 μB.", "The crystal and its order are cubic, so to second order in the coupling no direction is favoured. The fourth-order constant that is left isn't calculated. In a metal it is usually some hundredths of a MJ/m³, but can be much more where an atom has a large orbital moment."]}, "run_times": {"this_property": ["r²SCAN single point with force-theorem magnetic anisotropy (4 atoms, 9×9×9 k-mesh, spin-polarised): 19 s on 4 vCPUs (Intel Xeon)."]}}